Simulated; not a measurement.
{"formula": "Pd4Ag3Te", "space_group": "I4/mmm", "property": "optical response and colour of a metal", "method": {"name": "r²SCAN", "program": "dft", "known_error": "In our tests on 21 metals, its reflectance near 633 nm missed the measured one by 4 percentage points in the median, but by 19 to 28 in copper, TiN and AuAl₂, and in an earlier test by 38 in VN."}, "notes": ["The spectrum is that of independent particles, without local fields or spin–orbit coupling. The free electrons' damping isn't calculated, but taken as 0.1 eV. The transitions between bands are smeared by 0.1 eV, and their lifetimes, which would smooth peaks and dips, are left out.", "A reflectance is a flat surface's at normal incidence, and the colour is that of its mirror reflection in daylight. They and ε are means over polarisations. The film is free-standing and has that mean ε, and the sunlight is AM1.5G. The sphere is far smaller than the wavelength, and a value for a range is a mean over photon energy.", "r²SCAN puts the filled d bands of Ag too high, so any transitions from them begin too low, in a true metal by some tenths of an eV.", "The lowest plasmon is taken as the first energy at which ε₁ rises through zero with an ε₂ under 2, or under 5 if that zero is sharp."], "values": {"unscreened_plasma_energy_of_free_electrons_eV": 4.43, "least_unscreened_plasma_energy_over_polarisations_eV": 3.67, "polarisation_of_plasmon_and_onset": "across c", "lowest_plasmon_eV": null, "interband_onset_eV": null, "reflectance_percent": {"450 nm": 50, "550 nm": 56, "633 nm": 59, "650 nm": 59}, "permittivity_at_633_nm": {"ε1": -5.2, "ε2": 18}, "interband_ε2": {"0.5 eV": 37, "0.75 eV": 31, "1 eV": 37, "1.25 eV": 26, "1.5 eV": 25, "2 eV": 17, "3 eV": 9.7, "5 eV": 5.5}, "plasmonic_quality_−ε1/ε2_at_633_nm": 0.29, "colour_CIELAB": {"L*": 80, "a*": 0, "b*": 6, "C*": 6}, "sunlight_absorbed_by_an_opaque_piece_percent": 40, "daylight_through_a_10_nm_film_percent": 28, "width_of_hyperbolic_range_eV": 0.0, "absorption_of_a_small_sphere_in_water_um2_per_um3": {"400 to 700 nm": 21, "700 to 1350 nm": 5.1}, "mean_interband_ε2_from_800_to_2500_nm": 30}, "structure": {"cell": {"a": 4.691, "c": 12.186}, "sites": [["Pd", "8g", 0, 0.5, 0.1223], ["Ag", "2a", 0, 0, 0], ["Ag", "4e", 0, 0, 0.2459], ["Te", "2b", 0, 0, 0.5]], "relaxed_in": "r²SCAN", "starting_structure": "a calculated one from the Alexandria database"}, "ground_state": {"method": "r²SCAN", "program": "dft", "energy_above_hull_meV_per_atom": 39, "magnetic_order": "none"}, "notes_on_the_results": {"notes": ["The free electrons' plasma energy is 4.43 eV (4.8 across c and 3.7 along c). The plasmon is given for light polarised across c, where the crystal conducts best. That polarisation's ε₁ first rises through zero at 5.27 eV, but with an ε₂ of 5.4 that is too damped to count as a plasmon. That polarisation has no plasmon up to 24 eV.", "For light polarised across c, the ε₂ of the transitions between bands is already over 1 at 0.3 eV, the lowest energy that is looked at, so no onset is given.", "At 633 nm, depending on the polarisation, it reflects 60% across c and 57% along c, a contrast of 3 points.", "The absorption of a small sphere of it in water has no strong, clear peak between 0.5 and 5 eV, but rises to 76 μm² per μm³ by 5 eV. The sphere's plasmon needs ε₁ near −3.5 and a small ε₂.", "From 0.95 eV to 1.62 eV, ε₁ is negative for one polarisation and positive for another, and that is the widest of several such stretches. But to count as hyperbolic it has to be larger in size than ε₂ in both, and no such range is 0.05 eV wide. Within that stretch it comes nearest at 1.36 eV, where ε is −12 + 27i across c and 11 + 23i along c."]}, "run_times": {"this_property": ["r²SCAN single point with independent-particle optics (8 atoms, 512 k-points, 135 bands, k·p interpolation between the k-points): 69 s on 4 vCPUs (AMD EPYC)."]}}